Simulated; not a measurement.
{"formula": "C12H18FeO6Sn", "space_group": "P-1", "property": "relaxed structure and formation energy", "method": {"name": "r²SCAN+rVV10", "program": "dft", "known_error": "On molecular and organic crystals with hydrogen in our tests, none with a Hubbard U, it put 14 formation energies 0.1 eV per atom below their measured enthalpies, and made volumes 5% too small, on average. Its competing phases and elements may have used any of our builds. Put on one zero, their energies agreed within 0.13 meV per atom in nine of ten, but about one magnetic run in fifty ended in another state."}, "notes": ["The values with spin–orbit coupling rest on a further run, with no atom moved. All the others leave it out.", "The hull is built from a list of measured and predicted phases of these elements, in the same method. Most of those were relaxed by a learned potential and then loosely by DFT, which in a few left the potential's cell as it was.", "In our tests the cohesive energies of 22 transition metals missed by 0.4 eV per atom on average, and a compound carries its elements' errors in proportion.", "The formation energy leaves out zero-point energy, which matters with so much hydrogen.", "The cohesive energy is relative to free atoms, and not to free molecules.", "An organic compound can lie far above the hull and still keep, since its bonds change only over high barriers.", "The groups are judged by their atoms' distances, and leave out bonds to metals.", "A label such as H1 counts that element's sites, in the structure's order.", "Our list of phases has no other structure of this formula, so none was compared.", "In a crystal of molecules, the gap in r²SCAN+rVV10 was typically 35 to 45% narrower than by G₀W₀ in our tests."], "caution": "Some of these results are doubtful; see the notes after them.", "values": {"formation_energy_eV_per_atom": -0.409, "energy_above_hull_meV_per_atom": 180, "cohesive_energy_eV_per_atom": 4.62, "band_gap_eV": 2.85, "gap_is_direct": false, "least_direct_gap_eV": 2.88, "density_g_per_cm3": 1.85, "volume_Å3_per_atom": 10.24, "magnetic_order": "none", "formation_energy_with_spin_orbit_eV_per_atom": -0.409, "band_gap_with_spin_orbit_eV": 2.85, "least_direct_gap_with_spin_orbit_eV": 2.88, "covalent_groups_of_non_metals_per_formula_unit": {"C4H9O": 2, "CO": 4}, "dimensions_of_bonding": 0, "is_polar": false, "nearest_neighbours_Å": {"H–C": 1.09, "C–O": 1.15, "Fe–C": 1.75, "Sn–O": 1.96}, "neighbours": {"Fe": "4 C at 1.75 to 1.78 Å and 1 Sn at 2.47 Å [FeC₄, with angles of 90 to 128°]", "Sn": "3 O (1 at 1.96 and 2 at 2.10 Å) and 1 Fe at 2.47 Å [SnO₃, with angles of 73 and 93°]", "H1, H2, H3, H4, H5, H6, H7, H8, H9, H10, H11, H12, H13, H14, H15, H16, H17 and H18": "1 C at 1.09 to 1.10 Å", "C1, C2, C3 and C4": "1 O at 1.15 to 1.16 Å and 1 Fe at 1.75 to 1.78 Å (O–C–Fe 176 to 179°)", "C5, C6, C9, C10, C11 and C12": "3 H at 1.09 to 1.10 Å and 1 C at 1.52 Å", "C7 and C8": "1 O at 1.44 to 1.47 Å and 3 C at 1.52 Å", "O1, O3, O4 and O6": "1 C at 1.15 to 1.16 Å", "O2": "1 C at 1.47 Å and 2 Sn at 2.10 Å", "O5": "1 C at 1.44 Å and 1 Sn at 1.96 Å (C–O–Sn 127°)"}, "shortest_distances_of_other_pairs_Å": {"Sn–Sn": 3.36}, "lowest_mixture_of_other_formulas": [{"formula": "CH4", "space_group": "I-43m", "share_of_atoms": 0.417, "formation_energy_eV_per_atom": -0.258, "structure_is_from": "the Materials Project"}, {"formula": "C", "share_of_atoms": 0.233}, {"formula": "H2O", "space_group": "R-3", "share_of_atoms": 0.21, "formation_energy_eV_per_atom": -1.067, "structure_is_from": "the Materials Project"}, {"formula": "SnO2", "space_group": "P4_2/mnm", "share_of_atoms": 0.079, "formation_energy_eV_per_atom": -1.953, "structure_is_from": "the Materials Project"}, {"formula": "Fe3O4", "space_group": "Fd-3m", "share_of_atoms": 0.061, "formation_energy_eV_per_atom": -1.677, "structure_is_from": "the Materials Project"}], "energy_above_that_mixture_meV_per_atom": 180}, "structure": {"cell": {"a": 8.702, "b": 10.177, "c": 10.378, "alpha": 108.31, "beta": 92.34, "gamma": 114.44}, "sites": [["Fe", "2i", 0.0056, 0.3813, 0.2042], ["Sn", "2i", 0.0769, 0.1609, 0.1437], ["H", "2i", 0.1352, 0.1458, 0.4727], ["H", "2i", 0.1366, 0.1345, 0.7175], ["H", "2i", 0.1654, 0.9646, 0.6849], ["H", "2i", 0.215, 0.3268, 0.45], ["H", "2i", 0.285, 0.9754, 0.3976], ["H", "2i", 0.2725, 0.3563, 0.9503], ["H", "2i", 0.3333, 0.3015, 0.5736], ["H", "2i", 0.3398, 0.1386, 0.6968], ["H", "2i", 0.3357, 0.9424, 0.8717], ["H", "2i", 0.4021, 0.3418, 0.0783], ["H", "2i", 0.4604, 0.0314, 0.313], ["H", "2i", 0.4137, 0.0893, 0.0383], ["H", "2i", 0.4882, 0.1312, 0.4927], ["H", "2i", 0.4047, 0.6133, 0.5488], ["H", "2i", 0.4644, 0.4075, 0.332], ["H", "2i", 0.4745, 0.3605, 0.9262], ["H", "2i", 0.435, 0.7146, 0.7283], ["H", "2i", 0.5169, 0.1208, 0.899], ["C", "2i", 0.0656, 0.476, 0.7608], ["C", "2i", 0.0771, 0.6686, 0.6558], ["C", "2i", 0.1011, 0.6976, 0.9714], ["C", "2i", 0.2249, 0.5159, 0.2434], ["C", "2i", 0.2254, 0.0902, 0.7389], ["C", "2i", 0.2514, 0.2435, 0.4708], ["C", "2i", 0.2766, 0.134, 0.8936], ["C", "2i", 0.3451, 0.188, 0.3619], ["C", "2i", 0.398, 0.0744, 0.3936], ["C", "2i", 0.36, 0.3087, 0.967], ["C", "2i", 0.393, 0.0675, 0.9277], ["C", "2i", 0.5019, 0.3251, 0.3536], ["O", "2i", 0.1149, 0.384, 0.7384], ["O", "2i", 0.1166, 0.0691, 0.9442], ["O", "2i", 0.1293, 0.6934, 0.5611], ["O", "2i", 0.1695, 0.7401, 0.0844], ["O", "2i", 0.2319, 0.1025, 0.2282], ["O", "2i", 0.366, 0.6102, 0.2704]], "relaxed_in": "r²SCAN+rVV10", "before_relaxation": {"source": "a measured one from the Crystallography Open Database", "space_group": "P-1", "cell": {"a": 8.948, "b": 10.328, "c": 10.866, "alpha": 108.46, "beta": 91.78, "gamma": 115.06}, "sites": [["Fe", "2i", 0.0104, 0.3772, 0.2065], ["Sn", "2i", 0.0699, 0.1547, 0.1405], ["H", "2i", 0.1293, 0.1504, 0.4595], ["H", "2i", 0.155, 0.138, 0.7422], ["H", "2i", 0.1785, 0.9903, 0.7174], ["H", "2i", 0.2175, 0.3074, 0.439], ["H", "2i", 0.2429, 0.96, 0.3765], ["H", "2i", 0.2879, 0.3528, 0.9616], ["H", "2i", 0.3087, 0.274, 0.5418], ["H", "2i", 0.3312, 0.1444, 0.7265], ["H", "2i", 0.3326, 0.9626, 0.8819], ["H", "2i", 0.3755, 0.3284, 0.0734], ["H", "2i", 0.398, 0.0046, 0.3068], ["H", "2i", 0.4021, 0.0861, 0.0256], ["H", "2i", 0.4209, 0.086, 0.4597], ["H", "2i", 0.4494, 0.6558, 0.5668], ["H", "2i", 0.4519, 0.3678, 0.3275], ["H", "2i", 0.4645, 0.3567, 0.9557], ["H", "2i", 0.4699, 0.7457, 0.7177], ["H", "2i", 0.4938, 0.1184, 0.91], ["C", "2i", 0.0499, 0.476, 0.7523], ["C", "2i", 0.0755, 0.674, 0.6595], ["C", "2i", 0.0978, 0.6929, 0.9595], ["C", "2i", 0.2273, 0.5098, 0.245], ["C", "2i", 0.2311, 0.1, 0.7599], ["C", "2i", 0.2352, 0.2295, 0.4576], ["C", "2i", 0.2756, 0.1424, 0.9048], ["C", "2i", 0.3121, 0.1627, 0.3533], ["C", "2i", 0.3465, 0.0427, 0.3761], ["C", "2i", 0.3581, 0.3098, 0.9805], ["C", "2i", 0.3865, 0.0706, 0.9333], ["C", "2i", 0.4767, 0.2947, 0.3486], ["O", "2i", 0.0935, 0.3822, 0.727], ["O", "2i", 0.1222, 0.0704, 0.9536], ["O", "2i", 0.1307, 0.6992, 0.5725], ["O", "2i", 0.1674, 0.7288, 0.0632], ["O", "2i", 0.2077, 0.0915, 0.2236], ["O", "2i", 0.3647, 0.6009, 0.2712]]}}, "measured": ["Measured at an unlisted temperature: a = 8.948 Å, b = 10.328 Å, c = 10.866 Å, α = 108.46°, β = 91.78° and γ = 115.06° (Braunstein et al., Organometallics, 2001; COD 4077175). The relaxed volume is 8.0% smaller. In the measured cell, the relaxed fractional coordinates put the farthest atom 0.59 Å from its measured place. One C atom's nearest O in the measured crystal lies at 1.13 Å, and in the relaxed one those two lie 1.15 Å apart. Either the calculation or the measurement may be at fault, since published coordinates are often much less sure than the cell."], "notes_on_the_results": {"notes": ["DFT reaches this structure both by itself and after a learned potential has taken the relaxation's first steps. No distortion of lower symmetry was looked for, except any that an order of spins or orbitals brings, so the crystal may be unstable against one.", "The crystal's relaxation moved far from the starting structure.", "Its volume ends 8% smaller than in the measured structure from which it began. The calculation leaves out thermal and zero-point expansion.", "Through its 3 O, Sn shares an edge with 1 Sn. That count leaves out Fe and C.", "The strongest bonds, judged by their lengths, form separate Fe₂Sn₂H₃₆C₂₄O₁₂ groups, and the shortest contact between those is H–H at 2.33 Å. Between atoms other than H it is C–O at 3.22 Å.", "The formation energy is relative to ferromagnetic bcc Fe, grey Sn, H₂ molecules, graphite and O₂ molecules.", "No moments survive from a start with parallel spins.", "The band gap is indirect, from Γ to the zone-boundary point k = (0, 0.5, 0). The least direct gap lies at the zone-boundary point k = (0, 0.5, 0). Here k is in the reciprocal axes of the conventional cell."]}, "run_times": {"relaxation_and_ground_state": ["The learned potential PET-OMat, first guess at the structure, which DFT may not use (76 atoms): 48 s on 4 vCPUs (AMD EPYC).", "r²SCAN+rVV10 single point, 3 runs (76 atoms): from 8 s (8 k-points) to 33 s (18 k-points, spin-polarised) on 16 vCPUs, summing to 63 s.", "r²SCAN+rVV10 relaxation, 4 runs (76 atoms): from 18 s (18 k-points, 2 steps) to 50 s (12 k-points, 11 steps) on 16 vCPUs, summing to 2.5 min.", "r²SCAN+rVV10 single point with band energies, 2 runs (76 atoms, 18 k-points): 25 s (bands at 15 k-points) and 50 s (bands at 69 k-points) on 16 vCPUs (Intel Xeon).", "r²SCAN+rVV10+SOC single point with band energies (76 atoms, 8 k-points, bands at 13 k-points): 32 s on 16 vCPUs (Intel Xeon).", "Together these used 88 vCPU-minutes."]}}